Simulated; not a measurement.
{"material": "amorphous Ga₆₄In₃₆ oxide", "family": "amorphous oxide semiconductors", "design": {"base": "In", "second": "Ga", "second_percent": 64, "third": null, "third_percent": 0, "fourth": null, "fourth_percent": 0}, "nominal_atomic_percent": {"Ga": 25.6, "In": 14.4, "O": 60.0}, "method": "One cell of this glass, which learned potentials quenched from the melt and DFT then relaxed. One cell's values scatter about the glass's. Springs kept the hot anions from pairing. So fast a quench leaves more disorder than a real glass has, and the composition may really crystallise or unmix. VASP then calculated the cells in r²SCAN+rVV10 at one k-point, without spin. A cell counts as relaxed if no force is over 0.15 eV/Å. A learned potential proposes how the ions follow a strain or a field, and directions in which it slides are pinned. That can leave one cell's modulus a fifth too high. The moduli are Voigt's averages, an upper bound. Neighbours are counted within 1.32 times the cation's usual distance to its three nearest anions, and their means are over the cations. The mean bond length averages each kind of bond's median. The formation energy is from the elements' crystals and molecules, whose runs had their own cutoff and k-meshes, with no correction. The electrons' responses are plain r²SCAN's. ε∞ is from our DFT code, by perturbation theory on a 3×3×3 mesh, with the cells as VASP had relaxed them. The ions' part of κ is VASP's, with Born charges from a finite field at one k-point. The spectrum is VASP's, of independent electrons on a 3×3×3 mesh, with the empty bands raised by HSE06's shift. Tauc's line is fitted where α is 30,000 to 200,000 per cm, and no gap is given where it ends well below the cells' lowest transitions. The index is at 633 nm, from our DFT code's ε∞, with that spectrum's dispersion.", "check_against_measurements": {"summary": "Against measurements on dense films and bulk glasses of oxides and oxynitrides, this method's mean error, and its root-mean-square error in a change, were: density 1% low and 5% (45 cases); Young's modulus 18% low and 21% (29 cases); index 1% high and 3% (34 cases); dielectric constant κ 3% low and 37% (76 cases); Tauc gap 13% low and 23% (31 cases, and 1 with no value). Over amorphous materials of all sorts, they were 1% high and 2% for 50 bond lengths, and 1% high and 13% for 53 coordination numbers. No formation energy or thermal conductivity was compared. Those cases had ε∞ from VASP's finite field at one k-point, so the index and κ with our DFT code's ε∞ haven't been compared with measurements.", "properties": {"density": {"bar": "met", "least_change_taken_as_resolved": "12%"}, "Young's modulus": {"bar": "missed, with an error in a change of 21% (23% among films), against a bar of 11% and 64% for predicting no change", "least_change_taken_as_resolved": "26%"}, "refractive index": {"bar": "missed, with an error in a change of 4.1% among films, against a bar of 3.5% and 19% for predicting no change", "least_change_taken_as_resolved": "7%"}, "dielectric constant κ": {"bar": "missed, with an error in a change of 37% (45% among films), against a bar of 15% and 90% for predicting no change", "least_change_taken_as_resolved": "57%"}, "mean bond length": {"bar": "missed, with an error in a change of 2.7% among films, against a bar of 2% and 22% for predicting no change", "least_change_taken_as_resolved": "4%"}, "mean coordination number": {"bar": "missed, with an error in a change of 13% (15% among films), against a bar of 10% and 69% for predicting no change", "least_change_taken_as_resolved": "17%"}}}, "atoms_in_the_cell": {"Ga": 25, "In": 15, "O": 60}, "density_g_per_cm3": 5.692, "youngs_modulus_gpa": 106.455, "mean_coordination": 4.825, "mean_bond_length_angstrom": 1.987, "formation_energy_ev_per_atom": -1.913, "static_dielectric_constant": 12.202, "refractive_index": 1.995, "bulk_modulus_gpa": 103.178, "shear_modulus_gpa": 40.08, "electronic_dielectric_constant": 3.821, "hse06_gap_between_levels_at_gamma_ev": 2.969, "failures": [], "structure_from_the_learned_potential": {"cubic_cell_side_angstrom": 10.902, "positions_angstrom": {"Ga": [[0.417, 5.166, 10.355], [1.417, 2.623, 0.411], [5.759, 8.804, 1.5], [7.02, 5.207, 3.978], [1.649, 4.712, 2.362], [10.609, 1.637, 9.379], [7.97, 6.729, 8.21], [4.423, 1.788, 5.987], [0.765, 7.983, 1.757], [8.837, 9.464, 2.62], [6.909, 2.361, 2.415], [5.043, 7.852, 4.537], [1.497, 7.579, 9.384], [9.888, 8.388, 10.341], [4.161, 9.43, 9.558], [2.788, 10.512, 1.2], [7.362, 1.807, 7.832], [5.867, 10.627, 4.02], [1.753, 8.159, 5.241], [0.144, 5.692, 7.077], [8.301, 8.868, 5.43], [6.085, 9.96, 6.94], [0.58, 3.442, 5.103], [5.648, 4.266, 7.767], [8.576, 4.162, 6.464]], "In": [[4.514, 1.844, 10.046], [3.815, 4.795, 4.661], [9.603, 9.912, 7.802], [4.522, 7.103, 7.476], [3.847, 2.177, 2.511], [8.145, 3.531, 10.251], [8.143, 6.313, 0.906], [10.109, 6.324, 4.014], [2.052, 0.164, 7.494], [5.231, 4.915, 1.294], [2.501, 3.774, 8.051], [1.011, 10.759, 4.039], [7.699, 0.268, 10.676], [9.058, 0.996, 5.047], [9.949, 1.917, 2.109]], "O": [[1.209, 5.809, 8.67], [8.504, 7.205, 9.937], [3.975, 2.728, 4.512], [6.202, 3.95, 2.957], [7.666, 10.329, 4.216], [0.226, 1.691, 4.764], [4.047, 5.038, 6.82], [0.884, 4.013, 6.829], [7.356, 9.791, 1.416], [5.392, 8.963, 8.276], [6.256, 0.974, 9.378], [7.602, 0.006, 7.191], [6.203, 6.119, 8.142], [8.907, 8.059, 3.91], [5.03, 0.031, 5.687], [10.082, 10.833, 2.883], [3.235, 7.874, 9.04], [0.99, 3.021, 9.448], [5.33, 6.15, 4.03], [9.299, 5.473, 7.657], [3.371, 0.088, 9.075], [9.811, 10.055, 5.725], [6.312, 8.512, 5.716], [1.832, 4.514, 0.438], [5.767, 2.51, 6.935], [2.733, 0.339, 2.892], [8.478, 8.174, 7.173], [8.712, 2.347, 6.562], [0.526, 7.023, 10.854], [6.854, 4.898, 0.083], [1.857, 9.912, 5.834], [9.777, 8.326, 1.363], [0.134, 8.596, 8.786], [9.684, 4.704, 0.082], [5.666, 1.067, 2.863], [7.356, 3.719, 8.336], [1.741, 9.154, 0.69], [0.147, 0.531, 8.039], [5.185, 2.746, 0.932], [8.421, 5.663, 2.871], [8.451, 2.289, 3.511], [10.892, 1.377, 0.289], [0.441, 6.983, 5.787], [9.117, 9.996, 9.851], [4.502, 9.758, 0.456], [8.031, 2.012, 0.945], [1.747, 4.621, 4.296], [1.231, 8.671, 3.524], [0.878, 2.961, 2.245], [3.517, 7.582, 5.599], [2.887, 1.436, 0.524], [0.618, 6.26, 2.493], [6.06, 7.041, 1.31], [8.792, 1.769, 9.282], [9.932, 4.555, 5.125], [3.541, 4.53, 2.444], [4.29, 3.694, 9.098], [5.059, 9.131, 3.225], [7.118, 4.964, 5.753], [2.872, 1.954, 6.95]]}}, "structure_relaxed_by_dft": {"cubic_cell_side_angstrom": 10.889, "positions_angstrom": {"Ga": [[0.415, 5.134, 10.317], [1.415, 2.629, 0.412], [5.748, 8.795, 1.508], [7.01, 5.193, 3.974], [1.647, 4.717, 2.359], [10.592, 1.636, 9.366], [7.964, 6.718, 8.204], [4.41, 1.794, 6.001], [0.758, 7.975, 1.743], [8.816, 9.459, 2.617], [6.886, 2.348, 2.404], [5.028, 7.837, 4.536], [1.515, 7.57, 9.388], [9.884, 8.375, 10.32], [4.172, 9.409, 9.561], [2.774, 10.507, 1.185], [7.365, 1.804, 7.816], [5.839, 10.615, 4.035], [1.746, 8.153, 5.23], [0.152, 5.686, 7.059], [8.287, 8.856, 5.42], [6.086, 9.953, 6.949], [0.578, 3.439, 5.094], [5.65, 4.272, 7.774], [8.568, 4.162, 6.479]], "In": [[4.507, 1.837, 10.015], [3.81, 4.788, 4.659], [9.621, 9.892, 7.772], [4.526, 7.097, 7.469], [3.829, 2.177, 2.513], [8.137, 3.517, 10.247], [8.128, 6.306, 0.91], [10.089, 6.318, 4.004], [2.056, 0.161, 7.488], [5.211, 4.895, 1.266], [2.507, 3.812, 8.055], [0.993, 10.744, 4.039], [7.684, 0.253, 10.651], [9.036, 0.993, 5.04], [9.929, 1.921, 2.105]], "O": [[1.242, 5.799, 8.65], [8.488, 7.193, 9.934], [3.931, 2.719, 4.522], [6.177, 3.944, 2.945], [7.649, 10.318, 4.211], [0.222, 1.688, 4.752], [4.046, 5.034, 6.815], [0.891, 4.0, 6.823], [7.343, 9.781, 1.409], [5.416, 8.943, 8.289], [6.242, 0.955, 9.337], [7.622, 0.009, 7.146], [6.195, 6.12, 8.15], [8.876, 8.037, 3.895], [5.005, 0.03, 5.708], [10.066, 10.828, 2.868], [3.262, 7.839, 9.051], [0.96, 3.057, 9.44], [5.32, 6.137, 4.023], [9.307, 5.463, 7.683], [3.368, 0.076, 9.073], [9.827, 10.033, 5.688], [6.295, 8.498, 5.719], [1.851, 4.526, 0.436], [5.78, 2.524, 6.913], [2.707, 0.345, 2.881], [8.473, 8.164, 7.163], [8.722, 2.346, 6.554], [0.499, 7.003, 10.828], [6.851, 4.885, 0.081], [1.881, 9.908, 5.818], [9.763, 8.329, 1.36], [0.156, 8.587, 8.754], [9.679, 4.67, 0.11], [5.635, 1.066, 2.873], [7.37, 3.724, 8.322], [1.755, 9.122, 0.655], [0.151, 0.546, 8.01], [5.185, 2.723, 0.921], [8.416, 5.641, 2.86], [8.428, 2.293, 3.511], [10.882, 1.363, 0.292], [0.421, 6.992, 5.776], [9.104, 9.979, 9.817], [4.504, 9.771, 0.47], [8.018, 1.988, 0.942], [1.739, 4.642, 4.296], [1.231, 8.665, 3.505], [0.877, 2.961, 2.247], [3.503, 7.559, 5.602], [2.88, 1.437, 0.506], [0.61, 6.256, 2.484], [6.04, 7.028, 1.305], [8.77, 1.753, 9.272], [9.918, 4.559, 5.125], [3.538, 4.514, 2.445], [4.301, 3.71, 9.112], [5.034, 9.122, 3.226], [7.118, 4.988, 5.758], [2.887, 1.964, 7.014]]}}, "run_times": ["r²SCAN response to a field in our DFT code, 4 runs (100 atoms): 25 to 39 s each on one H100."]}